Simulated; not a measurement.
{"material": "amorphous SiO₂/largely crystalline HfO₂ with an oxide layer of 50% Ba and 50% Te", "family": "dipole layers between amorphous silica and largely crystalline hafnia", "design": {"dopant": "Te", "codopant": "Ba", "share": 50}, "added_cations_1e14_per_cm2": {"Ba": 3.63, "Te": 3.63}, "method": "Learned potentials made this structure. NEP89 quenched the two films, and PET-MAD relaxed them, and then, with every mass set to 25 u, melted the middle of the stack at 5000 K, held it at 3200 K for 4.5 ps, cooled it to 1400 K in 9 ps and then to 100 K, and relaxed it. r²SCAN at 500 eV (PAW, Γ point, dipole correction) then relaxed it for up to 12 steps, towards 0.12 eV/Å. Atoms tagged 0 stayed where the potentials put them, and those tagged 2 moved as one body. The undoped stacks' and crystalline oxides' values were calculated beforehand in the DFT code, with the same PAW files. A threshold shift is the vacuum step of a blank, which is the same stack with a layer of HfO₂, less this stack's.", "check_against_measurements": "This method missed its check: for six elements, differences between mean shifts were 0.32 V off, where 0.25 was allowed and predicting no change gives 0.44. That supports a large change's direction, and not its size. The other quantities are unchecked. No measured shift was compared for Ba. No measured shift was compared for Te.", "limits": "There is no silicon channel, gate metal or fixed charge, and the layer was put at the interface by hand. The potentials have no explicit long-range electrostatics. PET-MAD's energies favour large dipoles more than r²SCAN's do, so it probably exaggerates differences between layers. The slab's free faces can set its gap. The melt's height is fixed by an assumed volume for each oxide, which the added thickness mostly repeats.", "note": "This is one small glass. Its step scatters from glass to glass by 0.6 to 1.2 V, depending on the layer, so only the mean of many is a prediction. A state's shares are as the DFT code divides it among the atoms, and another division would give other shares.", "zero_of_the_shifts": "The blank only adds HfO₂ to HfO₂, which should shift nothing, yet its vacuum step lies 0.26 ± 0.05 V from that of the stack with no layer, for an unknown cause. So the zero of these shifts is unsure by about that much, and those from the blank were mostly more negative than the measured ones.", "threshold_shift_of_all_cells_V": {"mean": -1.042, "standard_error": 0.08, "cells": 127, "mean_from_the_stack_with_no_layer": -0.766}, "r2SCAN": {"vacuum_step_hafnia_less_silica_eV": -1.623, "slab_gap_eV": 2.112, "highest_filled_state_shares": {"Si": 0.06, "O": 0.94, "Hf": 0.0, "Ba": 0.0, "Te": 0.0}, "lowest_empty_state_shares": {"Si": 0.02, "O": 0.44, "Hf": 0.01, "Ba": 0.02, "Te": 0.51}, "threshold_shift_V": -0.399, "largest_force_left_eV_per_angstrom": 0.105, "dopants": {"Ba": {"effective_coordination_number": 6.05, "oxygen_bond_angstrom": 2.754, "share_of_its_oxygens_on_Si": 0.57, "share_of_its_oxygens_on_Hf": 0.38}, "Te": {"effective_coordination_number": 3.77, "oxygen_bond_angstrom": 1.976, "share_of_its_oxygens_on_Si": 0.4, "share_of_its_oxygens_on_Hf": 0.47}}, "Si_O_Si_bridges": 41, "oxygens_on_one_Si": 13, "O_O_bonds": 0}, "structure_from_the_learned_potentials": {"cell_angstrom": [10.5, 10.5, 30.0], "elements": "Si O Si O Si O Si Si O O O Si O Si O O O Si O O O O Si O Si O O O O Si O O O O O O Si Si Si Si Si O O O O O Si O O O O O O O O O Si O O O Si Si O O O Si O Si O O Si Si O O Hf Hf O O Hf O Hf O O O O Hf Hf O Hf O Hf O O Hf O O O O O Hf O Hf O O O O Hf O O O O Hf O O Hf O O Hf Hf O O Hf O Hf Hf O Hf O O O Hf O O O Hf O O O O O O Hf Hf O Ba O Te O O O O Te Te Te Ba O O O Ba O Ba O O O", "tags": "01010000111111011111110110011001001011101000011110000010000101001101001012122112212112211222111221112121111122121111221112221212122122122212122211111111111111111111", "positions_angstrom": [[3.743, 9.258, 7.31], [3.1, 2.165, 10.672], [0.996, 9.025, 6.469], [2.44, 1.013, 13.09], [5.669, 6.847, 7.476], [3.729, 0.395, 7.524], [1.188, 6.043, 6.149], [9.689, 3.949, 5.918], [1.255, 2.393, 15.14], [1.682, 10.079, 10.432], [6.196, 6.638, 12.608], [8.649, 0.327, 9.01], [1.168, 7.466, 10.047], [1.005, 6.131, 10.859], [6.398, 7.084, 8.902], [6.694, 7.864, 17.42], [0.511, 2.036, 11.567], [2.068, 2.118, 11.966], [0.368, 4.848, 10.01], [8.338, 9.137, 8.827], [2.39, 3.525, 12.76], [8.562, 2.133, 12.625], [3.985, 4.706, 6.271], [1.476, 5.732, 14.036], [2.302, 1.235, 14.69], [5.349, 4.508, 5.345], [6.988, 3.467, 7.179], [8.949, 0.565, 10.557], [4.431, 4.13, 16.646], [10.188, 5.199, 8.584], [9.614, 4.097, 7.545], [9.649, 9.948, 15.339], [8.946, 6.193, 8.868], [3.477, 3.138, 6.509], [0.144, 8.015, 13.91], [4.702, 2.614, 8.591], [10.49, 6.407, 13.665], [2.594, 5.091, 13.003], [4.527, 2.686, 10.178], [4.295, 1.884, 7.206], [5.575, 5.809, 13.914], [2.595, 9.152, 6.161], [4.532, 5.652, 7.521], [8.241, 4.316, 5.213], [0.747, 9.041, 8.079], [5.608, 3.262, 11.103], [9.622, 9.269, 13.85], [7.972, 7.516, 10.952], [10.029, 10.384, 12.794], [8.18, 1.117, 6.174], [0.695, 7.567, 5.802], [9.844, 1.242, 8.184], [0.072, 10.287, 5.981], [0.232, 5.026, 5.332], [3.982, 5.521, 13.713], [2.716, 5.594, 5.746], [6.854, 4.629, 6.027], [5.634, 1.477, 6.394], [7.288, 1.22, 8.585], [9.254, 5.742, 14.352], [9.772, 1.103, 6.532], [9.632, 1.195, 11.9], [5.046, 8.304, 6.974], [3.22, 8.6, 8.703], [2.436, 5.776, 11.546], [7.975, 7.542, 9.328], [6.85, 6.189, 6.537], [1.725, 8.904, 9.41], [0.929, 5.877, 7.76], [10.278, 2.436, 5.734], [0.466, 10.052, 16.326], [7.044, 1.832, 7.089], [7.019, 1.441, 20.595], [3.056, 3.002, 22.775], [5.437, 1.031, 19.437], [1.807, 6.494, 24.361], [5.91, 4.748, 24.785], [4.383, 2.982, 19.285], [2.852, 9.936, 20.689], [0.66, 4.745, 24.787], [1.808, 2.996, 24.361], [9.409, 10.172, 19.144], [8.305, 2.996, 22.775], [9.499, 1.33, 21.094], [1.609, 8.2, 20.854], [9.719, 8.244, 23.257], [7.057, 2.996, 24.362], [4.142, 6.375, 18.981], [2.836, 2.987, 20.649], [0.663, 8.245, 24.781], [4.47, 8.248, 23.257], [5.584, 9.998, 22.971], [4.196, 4.776, 21.15], [5.578, 4.856, 19.648], [0.247, 0.888, 17.267], [0.662, 1.247, 24.784], [8.304, 6.499, 22.774], [1.737, 1.222, 20.906], [8.671, 2.975, 15.892], [5.256, 8.196, 18.907], [3.103, 4.75, 24.733], [8.238, 6.367, 20.668], [0.333, 6.493, 22.971], [1.567, 2.894, 19.013], [4.205, 8.204, 21.0], [1.498, 6.608, 18.897], [8.188, 10.139, 20.659], [5.396, 8.974, 13.726], [0.335, 2.997, 22.971], [3.054, 9.996, 22.773], [0.426, 4.647, 17.16], [9.72, 4.744, 23.258], [1.738, 4.775, 20.702], [6.956, 4.711, 21.142], [0.298, 1.232, 19.447], [1.466, 9.95, 19.137], [8.354, 1.25, 24.733], [1.806, 9.995, 24.358], [0.305, 4.732, 19.207], [4.239, 1.172, 21.111], [4.27, 8.451, 16.865], [9.72, 1.247, 23.257], [5.912, 1.246, 24.786], [7.056, 6.497, 24.36], [8.145, 3.135, 20.492], [3.104, 8.246, 24.732], [2.84, 6.522, 20.615], [3.104, 1.248, 24.726], [9.015, 8.245, 21.084], [8.351, 4.748, 24.73], [4.47, 4.748, 23.258], [9.545, 4.683, 21.053], [8.355, 8.247, 24.733], [8.304, 9.998, 22.776], [10.408, 2.823, 16.564], [5.584, 2.997, 22.972], [3.055, 6.497, 22.774], [5.913, 8.249, 24.784], [5.457, 1.463, 17.392], [0.331, 9.996, 22.971], [6.519, 6.758, 19.74], [4.472, 1.246, 23.255], [7.058, 9.997, 24.362], [5.583, 6.499, 22.97], [2.68, 6.264, 16.504], [1.794, 10.35, 15.414], [6.621, 8.5, 12.293], [4.112, 10.005, 19.094], [6.462, 4.513, 14.075], [6.536, 9.674, 19.616], [5.736, 6.749, 15.266], [0.354, 8.323, 19.113], [5.852, 8.635, 15.839], [3.827, 2.438, 17.074], [6.771, 2.028, 14.547], [3.82, 1.656, 15.209], [0.62, 8.612, 17.088], [10.387, 6.187, 12.045], [8.0, 5.447, 16.563], [6.999, 3.724, 18.864], [8.054, 4.599, 11.887], [9.589, 2.939, 18.926], [8.073, 8.725, 13.58], [9.288, 6.128, 18.971]]}, "structure_after_r2SCAN": {"cell_angstrom": [10.5, 10.5, 30.0], "elements": "Si O Si O Si O Si Si O O O Si O Si O O O Si O O O O Si O Si O O O O Si O O O O O O Si Si Si Si Si O O O O O Si O O O O O O O O O Si O O O Si Si O O O Si O Si O O Si Si O O Hf Hf O O Hf O Hf O O O O Hf Hf O Hf O Hf O O Hf O O O O O Hf O Hf O O O O Hf O O O O Hf O O Hf O O Hf Hf O O Hf O Hf Hf O Hf O O O Hf O O O Hf O O O O O O Hf Hf O Ba O Te O O O O Te Te Te Ba O O O Ba O Ba O O O", "tags": "01010000111111011111110110011001001011101000011110000010000101001101001012122112212112211222111221112121111122121111221112221212122122122212122211111111111111111111", "positions_angstrom": [[3.743, 9.258, 7.31], [3.144, 2.016, 10.641], [0.996, 9.025, 6.469], [2.523, 0.775, 13.015], [5.669, 6.847, 7.476], [3.729, 0.395, 7.524], [1.188, 6.043, 6.149], [9.689, 3.949, 5.918], [1.378, 2.027, 15.133], [1.666, 10.039, 10.456], [6.291, 6.343, 12.569], [8.649, 0.295, 8.99], [1.238, 7.399, 10.047], [1.075, 6.043, 10.829], [6.398, 7.084, 8.902], [6.834, 7.454, 17.367], [0.522, 1.865, 11.591], [2.098, 1.886, 11.917], [0.408, 4.784, 9.963], [8.324, 9.117, 8.785], [2.41, 3.309, 12.714], [8.593, 1.914, 12.659], [3.985, 4.706, 6.271], [1.543, 5.524, 13.986], [2.392, 0.871, 14.622], [5.349, 4.508, 5.345], [6.988, 3.467, 7.179], [8.952, 0.464, 10.541], [4.572, 3.632, 16.577], [10.188, 5.199, 8.584], [9.614, 4.097, 7.545], [9.69, 9.646, 15.329], [8.946, 6.193, 8.868], [3.477, 3.138, 6.509], [0.151, 7.79, 13.877], [4.702, 2.614, 8.591], [10.551, 6.186, 13.624], [2.646, 4.87, 12.941], [4.543, 2.617, 10.179], [4.295, 1.884, 7.206], [5.664, 5.473, 13.848], [2.595, 9.152, 6.161], [4.532, 5.652, 7.521], [8.241, 4.316, 5.213], [0.747, 9.041, 8.079], [5.634, 3.183, 11.092], [9.617, 9.03, 13.809], [7.987, 7.492, 10.941], [10.035, 10.165, 12.774], [8.18, 1.117, 6.174], [0.695, 7.567, 5.802], [9.844, 1.242, 8.184], [0.072, 10.287, 5.981], [0.232, 5.026, 5.332], [4.056, 5.242, 13.661], [2.716, 5.594, 5.746], [6.854, 4.629, 6.027], [5.634, 1.477, 6.394], [7.288, 1.22, 8.585], [9.323, 5.479, 14.287], [9.772, 1.103, 6.532], [9.662, 0.996, 11.905], [5.046, 8.304, 6.974], [3.22, 8.6, 8.703], [2.49, 5.605, 11.504], [7.976, 7.532, 9.317], [6.85, 6.189, 6.537], [1.726, 8.888, 9.428], [0.929, 5.877, 7.76], [10.278, 2.436, 5.734], [0.568, 9.669, 16.238], [7.044, 1.832, 7.089], [7.179, 0.976, 20.542], [3.199, 2.531, 22.732], [5.594, 0.565, 19.398], [1.95, 6.023, 24.319], [6.053, 4.277, 24.743], [4.517, 2.512, 19.246], [3.006, 9.475, 20.646], [0.804, 4.274, 24.745], [1.951, 2.525, 24.319], [9.555, 9.738, 19.09], [8.448, 2.524, 22.733], [9.657, 0.872, 21.052], [1.766, 7.748, 20.786], [9.862, 7.773, 23.215], [7.2, 2.525, 24.319], [4.288, 5.909, 18.936], [2.982, 2.535, 20.608], [0.806, 7.774, 24.739], [4.613, 7.777, 23.214], [5.727, 9.527, 22.929], [4.345, 4.311, 21.108], [5.731, 4.388, 19.618], [0.413, 0.472, 17.23], [0.806, 0.775, 24.742], [8.447, 6.028, 22.732], [1.896, 0.755, 20.858], [8.794, 2.622, 15.877], [5.417, 7.73, 18.86], [3.246, 4.278, 24.691], [8.386, 5.906, 20.62], [0.476, 6.022, 22.929], [1.716, 2.452, 18.988], [4.362, 7.735, 20.969], [1.638, 6.18, 18.83], [8.346, 9.67, 20.607], [5.367, 8.541, 13.781], [0.478, 2.525, 22.928], [3.197, 9.524, 22.731], [0.59, 4.22, 17.129], [9.863, 4.273, 23.216], [1.89, 4.339, 20.659], [7.106, 4.235, 21.094], [0.451, 0.779, 19.407], [1.625, 9.495, 19.078], [8.497, 0.779, 24.69], [1.949, 9.524, 24.316], [0.456, 4.293, 19.167], [4.402, 0.708, 21.068], [4.398, 7.999, 16.849], [9.863, 0.776, 23.215], [6.055, 0.775, 24.744], [7.199, 6.026, 24.318], [8.298, 2.667, 20.433], [3.248, 7.775, 24.689], [2.989, 6.074, 20.571], [3.247, 0.777, 24.684], [9.156, 7.775, 21.036], [8.494, 4.276, 24.687], [4.613, 4.276, 23.216], [9.698, 4.214, 21.014], [8.498, 7.776, 24.691], [8.447, 9.527, 22.733], [10.517, 2.413, 16.561], [5.727, 2.526, 22.93], [3.198, 6.026, 22.732], [6.056, 7.778, 24.742], [5.576, 0.996, 17.345], [0.474, 9.524, 22.929], [6.673, 6.286, 19.688], [4.615, 0.775, 23.213], [7.201, 9.526, 24.32], [5.726, 6.027, 22.928], [2.85, 5.794, 16.451], [1.856, 9.959, 15.27], [6.58, 8.234, 12.29], [4.266, 9.544, 19.057], [6.53, 4.16, 13.977], [6.683, 9.208, 19.596], [5.873, 6.353, 15.231], [0.522, 7.891, 18.995], [5.949, 8.239, 15.808], [3.954, 1.961, 17.025], [6.85, 1.697, 14.576], [3.92, 1.212, 15.172], [0.758, 8.224, 16.993], [10.447, 6.045, 12.003], [8.123, 5.081, 16.518], [7.13, 3.226, 18.822], [8.152, 4.336, 11.845], [9.743, 2.483, 18.859], [8.061, 8.524, 13.536], [9.407, 5.627, 18.928]]}, "run_times": ["melt and quench of 2 cells with the learned potential PET-MAD, 64 runs (164 atoms): 2,436 to 5,922 s each on 4 vCPUs (AMD EPYC, Intel Xeon).", "r²SCAN relaxation, 127 runs (164 atoms): 134 to 1,048 s each on 16 vCPUs (AMD EPYC, Intel Xeon).", "HSE06 single point, 4 runs (164 atoms): 400 to 877 s each on 16 vCPUs (AMD EPYC, Intel Xeon)."]}